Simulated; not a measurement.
{"formula": "W2SeS3", "space_group": "Pm", "property": "point defect", "of": {"defect": "Se on W's site", "site": ["W", "1a", 0, 0, 0]}, "method": {"name": "HSE06 supercell at one k-point, with the atoms held where r²SCAN+rVV10 left them after a search in PBEsol, and corrected for its size", "program": "VASP 6.6.1, with our DFT code for the band gap and the permittivities, our DFT code for the step to the valence-band top, and pydefect 0.10.1 for the correction", "known_error": "This sort of defect wasn't checked systematically, but donors' levels deeper than 0.1 eV were 0.3 eV from measured ones on average, and anion vacancies' 0.5 eV. Any check of this hybrid's levels against measurement, here or in the notes, used r²SCAN's step from the supercell's highest filled level to the valence-band top. None was repeated with the hybrid's own step, which is used here. That step is calculated in our DFT code, and is taken to be the same in VASP."}, "notes": ["Charges from +2 to −4 were calculated, in a supercell of 48 atoms whose images lie 9.7 Å apart. There, at one mean-value k-point, away from Γ, VASP relaxed 28 defect structures with PBEsol, and then, with r²SCAN+rVV10, the best at each charge that the defect held. A relaxation stops, often at its first step in the second functional, once it is predicted to gain under 4 meV more in the first or 8 meV in the second, and that gain is counted. One that runs out of steps may have up to 50 meV left. The size correction (after Kumagai and Oba) uses a static permittivity of 5.7 to 13.7 by axis. Of two sites it is on the one that is lowest at a charge of +2, by 0.10 eV in PBEsol. Its other charges were started only there, and on another site its levels may differ.", "Only the nearest neighbours are listed, so longer bonds may be left out.", "The remaining notes are on the crystal's structure and ground state.", "The gap in r²SCAN+rVV10 is typically 20 to 30% too narrow, by our tests.", "With spin–orbit coupling a gap in r²SCAN+rVV10 is usually too narrow, so it needn't be nearer the real one than the gap without."], "caution": "Some of these results are doubtful; see the notes after them.", "structure": {"cell": {"a": 5.544, "b": 3.204, "c": 7.343, "beta": 120.31}, "sites": [["W", "1a", 0, 0, 0], ["W", "1b", 0.4943, 0.5, 0.9994], ["Se", "1a", 0.8442, 0, 0.2696], ["S", "1a", 0.5032, 0, 0.758], ["S", "1b", -0.0016, 0.5, 0.7539], ["S", "1b", 0.3274, 0.5, 0.2443]], "relaxed_in": "r²SCAN+rVV10", "starting_structure": "a calculated one from the Open Quantum Materials Database"}, "values": {"host_band_gap_eV": 1.54, "stable_charges": [0, -1, -2], "transition_levels": [{"charges": "0/-1", "above_valence_band_eV": 0.77, "below_conduction_band_eV": 0.77}, {"charges": "-1/-2", "above_valence_band_eV": 1.34, "below_conduction_band_eV": 0.19}]}, "ground_state": {"method": "r²SCAN+rVV10", "program": "our DFT code", "energy_above_hull_meV_per_atom": 3, "magnetic_order": "none"}, "notes_on_the_results": {"notes": ["VASP then ran HSE06 on four of the defect's structures and on the perfect cell, with the atoms held. Those are the states that were stable in r²SCAN or might become so, and the hybrid hasn't tested any other charge. The valence-band top is the perfect cell's highest level, moved by HSE06's own step from its k-point to the true top, and the gap of 1.5 eV is HSE06's by our DFT code. These values leave out spin–orbit coupling, which narrows the ground state's gap by 0.13 eV. The step from the perfect cell's highest filled level to the valence-band top is 0.48 eV, by two HSE06 runs in our DFT code on r²SCAN+rVV10's structures: the perfect supercell at its one k-point, and the crystal's own cell on a k-mesh. Having only one k-point shifts that level, usually downwards through the exact exchange, and counting the step from it cancels that error.", "As the Fermi level rises through the gap, the defect's charge goes from 0 to −1, then −2. (0/−1) lies 0.77 eV above the valence-band top and 0.77 eV below the conduction-band bottom. (−1/−2) lies 1.34 eV above the valence-band top and 0.19 eV below the conduction-band bottom. No positive state was found to be stable in the gap (though the crossing (+1/0) lies only 0.06 eV inside the valence band).", "Counting from the valence-band top, the study from r²SCAN+rVV10's energies, in the same gap, has (0/−1) at 0.77 eV; (−1/−2) at 1.30 eV.", "At a charge of 0, it has 3 S at 2.40 to 2.43 Å, 1 Se at 2.51 Å and 2 W at 2.76 Å, where W had 5 S at 2.41 Å and 1 Se at 2.53 Å (of which 2 S are now 2.96 to 3.01 Å away), and lies 0.7 Å off the site. At a charge of −1, with one unpaired electron and 65% of the atoms' spin on two W, it has 3 S at 2.39 to 2.43 Å, 1 Se at 2.51 Å and 2 W at 2.77 Å, where W had 5 S at 2.41 Å and 1 Se at 2.53 Å (of which 2 S are now 2.97 Å away), and lies 0.6 Å off the site. At a charge of −2, it has 3 S at 2.41 Å, 1 Se at 2.52 Å and 2 W at 2.79 Å, where W had 5 S at 2.41 Å and 1 Se at 2.53 Å (of which 2 S are now 2.96 Å away), and lies 0.6 Å off the site.", "That near the conduction-band bottom, and at so high a charge, (−1/−2) may not lie in the gap at all, given the error of the correction for the cell's size.", "The remaining notes are on the crystal's structure and ground state.", "The crystal's relaxation moved far from the starting structure."]}, "run_times": {"this_property": ["Our DFT code, r²SCAN single point, 2 runs (6 atoms): 7 s (72 k-points) and 13 s (320 k-points) on 4 vCPUs (AMD EPYC).", "Our DFT code, r²SCAN single point with band energies, 3 runs (6 atoms): from 6 s (180 k-points, bands at 4 k-points) to 18 s (72 k-points, bands at 165 k-points) on 4 vCPUs (AMD EPYC), summing to 33 s.", "Our DFT code, HSE06 single point with band energies (6 atoms, 144 k-points, bands at 3 k-points): 67 s on 16 vCPUs (AMD EPYC).", "Our DFT code, r²SCAN DFPT Γ-point phonons, permittivity and Born charges with their ground state (6 atoms, 140 k-points, further k-points of its own for the field's response): 30 s on 16 vCPUs (AMD EPYC).", "pydefect, finite-size charge corrections, 31 runs: 1 to 4 s each on 4 vCPUs, summing to 76 s.", "Our DFT code, HSE06 single point of the perfect supercell for the step to the valence-band top (48 atoms, 1 k-point): 17 s on 16 vCPUs (Intel Xeon).", "Our DFT code, HSE06 single point with band edges for the step to the valence-band top (6 atoms, 192 k-points): 16 s on 16 vCPUs (Intel Xeon).", "Its runs, timed or not, include those on the perfect crystal, and the semilocal search for the defect's structures."]}}